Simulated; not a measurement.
{"material": "amorphous Zr₆₆La₃₄ oxide", "family": "optical oxide films and glasses", "design": {"base": "Zr", "second": "La", "second_percent": 34, "third": null, "third_percent": 0, "fourth": null, "fourth_percent": 0}, "nominal_atomic_percent": {"La": 12.01, "O": 64.66, "Zr": 23.32}, "method": "One cell of this glass, which learned potentials quenched from the melt and DFT then relaxed. One cell's values scatter about the glass's. Springs kept the hot anions from pairing. So fast a quench leaves more disorder than a real glass has, and the composition may really crystallise or unmix. VASP then calculated the cells in r²SCAN+rVV10 at one k-point, without spin. A cell counts as relaxed if no force is over 0.15 eV/Å. A learned potential proposes how the ions follow a strain or a field, and directions in which it slides are pinned. That can leave one cell's modulus a fifth too high. The moduli are Voigt's averages, an upper bound. Neighbours are counted within 1.32 times the cation's usual distance to its three nearest anions, and their means are over the cations. The mean bond length averages each kind of bond's median. The formation energy is from the elements' crystals and molecules, whose runs had their own cutoff and k-meshes, with no correction. The electrons' responses are plain r²SCAN's. The spectrum is of independent electrons on a finer mesh, with the empty bands raised by HSE06's shift. Tauc's line is fitted where α is 30,000 to 200,000 per cm, and no gap is given where it ends well below the cells' lowest transitions. The index is at 633 nm, from ε∞ in a finite field, with that spectrum's dispersion.", "check_against_measurements": {"summary": "Against measurements on dense films and bulk glasses of oxides and oxynitrides, this method's mean error, and its root-mean-square error in a change, were: density 1% low and 5% (45 cases); Young's modulus 18% low and 21% (29 cases); index 1% high and 3% (34 cases); dielectric constant κ 3% low and 37% (76 cases); Tauc gap 13% low and 23% (31 cases, and 1 with no value). Over amorphous materials of all sorts, they were 1% high and 2% for 50 bond lengths, and 1% high and 13% for 53 coordination numbers. No formation energy or thermal conductivity was compared.", "properties": {"density": {"bar": "met", "least_change_taken_as_resolved": "12%"}, "Young's modulus": {"bar": "missed, with an error in a change of 21% (23% among films), against a bar of 11% and 64% for predicting no change", "least_change_taken_as_resolved": "26%"}, "refractive index": {"bar": "missed, with an error in a change of 4.1% among films, against a bar of 3.5% and 19% for predicting no change", "least_change_taken_as_resolved": "7%"}, "dielectric constant κ": {"bar": "missed, with an error in a change of 37% (45% among films), against a bar of 15% and 90% for predicting no change", "least_change_taken_as_resolved": "57%"}, "Tauc gap": {"bar": "missed, with an error in a change of 23%, against a bar of 9% and 39% for predicting no change", "least_change_taken_as_resolved": "26%"}, "mean bond length": {"bar": "missed, with an error in a change of 2.7% among films, against a bar of 2% and 22% for predicting no change", "least_change_taken_as_resolved": "4%"}, "mean coordination number": {"bar": "missed, with an error in a change of 13% (15% among films), against a bar of 10% and 69% for predicting no change", "least_change_taken_as_resolved": "17%"}}}, "known_limit": "In the comparison with measurements, five of nine films with much La or Zr had a calculated κ of 1.6 to 1.8 times the measured one, though two of LaLuO₃ had a third too little. So a rise in κ that comes from adding either may not be real.", "atoms_in_the_cell": {"La": 12, "O": 66, "Zr": 24}, "density_g_per_cm3": 5.63, "youngs_modulus_gpa": 100.799, "mean_coordination": 6.5, "mean_bond_length_angstrom": 2.278, "formation_energy_ev_per_atom": -3.711, "static_dielectric_constant": 23.234, "refractive_index": 2.114, "tauc_gap_ev": 5.24, "bulk_modulus_gpa": 102.157, "shear_modulus_gpa": 37.737, "electronic_dielectric_constant": 4.324, "hse06_gap_between_levels_at_gamma_ev": 5.143, "failures": [], "structure_from_the_learned_potential": {"cubic_cell_side_angstrom": 11.344, "positions_angstrom": {"La": [[10.415, 11.076, 1.021], [10.882, 7.98, 10.09], [7.306, 2.935, 7.392], [2.747, 9.483, 11.311], [9.24, 5.834, 5.881], [5.841, 11.333, 1.214], [8.209, 9.974, 3.854], [6.76, 9.578, 7.472], [2.483, 10.429, 7.247], [5.427, 6.504, 5.079], [9.107, 4.75, 10.078], [5.644, 4.542, 0.453]], "O": [[1.009, 0.681, 2.394], [7.307, 7.277, 6.453], [10.409, 5.975, 2.271], [8.113, 2.647, 9.542], [7.614, 5.569, 4.079], [10.276, 2.551, 0.671], [7.207, 8.164, 9.216], [3.664, 1.975, 2.814], [4.759, 10.159, 6.355], [10.3, 7.002, 7.969], [3.343, 4.903, 8.821], [11.139, 7.524, 4.934], [9.606, 3.572, 3.083], [5.553, 9.095, 0.189], [11.245, 9.724, 8.425], [4.818, 5.992, 2.603], [9.182, 9.492, 6.514], [7.682, 9.831, 1.641], [3.696, 0.336, 0.19], [2.573, 11.125, 4.737], [5.116, 2.502, 11.02], [9.96, 0.463, 5.33], [7.963, 0.937, 0.437], [0.039, 5.046, 11.234], [7.406, 2.29, 5.026], [2.354, 3.041, 6.298], [0.464, 10.232, 6.017], [6.165, 0.039, 9.638], [8.966, 9.98, 10.542], [3.414, 8.018, 4.652], [0.459, 5.115, 5.92], [3.034, 9.0, 9.076], [6.862, 7.042, 1.278], [1.642, 6.709, 9.758], [8.174, 0.368, 7.721], [0.461, 1.218, 7.425], [10.742, 10.012, 3.287], [5.946, 8.563, 3.854], [1.44, 6.944, 3.041], [1.862, 2.677, 10.902], [2.697, 0.762, 8.917], [2.727, 4.989, 4.057], [10.256, 0.766, 9.427], [6.421, 2.638, 2.197], [6.69, 5.334, 9.989], [4.13, 9.874, 2.296], [3.184, 4.889, 0.372], [4.99, 2.401, 8.004], [1.06, 0.185, 11.167], [9.681, 3.292, 6.304], [9.058, 7.077, 11.137], [0.497, 2.219, 4.676], [0.592, 3.54, 8.787], [8.938, 0.977, 2.919], [9.011, 7.908, 3.128], [1.695, 7.881, 6.891], [1.567, 3.561, 2.245], [3.341, 7.558, 1.138], [4.509, 3.18, 5.065], [5.831, 0.069, 3.809], [0.195, 8.824, 0.941], [3.286, 5.861, 6.419], [5.825, 4.839, 6.926], [8.317, 5.061, 7.874], [4.969, 7.4, 7.825], [8.148, 4.473, 0.971]], "Zr": [[2.325, 1.53, 1.169], [2.883, 5.83, 2.114], [1.785, 6.613, 5.137], [8.416, 2.491, 1.597], [0.561, 0.059, 4.352], [2.5, 3.016, 4.179], [10.948, 8.439, 6.773], [6.669, 6.378, 8.262], [3.029, 7.079, 8.233], [8.339, 6.119, 2.347], [8.231, 0.636, 9.804], [4.238, 9.888, 4.367], [10.191, 11.227, 7.365], [7.612, 8.551, 11.214], [9.401, 2.212, 4.576], [11.089, 4.117, 1.668], [5.693, 2.046, 3.933], [11.034, 7.965, 2.768], [5.17, 8.058, 1.938], [4.578, 1.278, 9.648], [1.812, 4.713, 10.203], [0.854, 1.459, 9.522], [0.385, 3.28, 6.742], [3.99, 3.974, 7.108]]}}, "structure_relaxed_by_dft": {"cubic_cell_side_angstrom": 11.315, "positions_angstrom": {"La": [[10.386, 11.046, 1.016], [10.861, 7.944, 10.088], [7.294, 2.923, 7.366], [2.749, 9.436, 11.279], [9.222, 5.816, 5.828], [5.81, 0.005, 1.221], [8.181, 9.946, 3.862], [6.717, 9.55, 7.466], [2.463, 10.427, 7.228], [5.426, 6.482, 5.061], [9.119, 4.72, 10.041], [5.628, 4.526, 0.452]], "O": [[1.006, 0.713, 2.402], [7.314, 7.259, 6.417], [10.393, 5.95, 2.277], [8.093, 2.633, 9.526], [7.589, 5.544, 4.042], [10.249, 2.563, 0.622], [7.21, 8.127, 9.191], [3.679, 1.959, 2.802], [4.747, 10.156, 6.341], [10.275, 6.979, 7.976], [3.342, 4.902, 8.797], [11.088, 7.499, 4.926], [9.597, 3.56, 3.058], [5.51, 9.055, 0.171], [11.211, 9.691, 8.414], [4.806, 5.961, 2.607], [9.138, 9.467, 6.498], [7.615, 9.788, 1.649], [3.689, 0.32, 0.174], [2.555, 11.116, 4.727], [5.086, 2.476, 11.01], [9.919, 0.453, 5.318], [7.948, 0.916, 0.447], [0.048, 5.069, 11.208], [7.386, 2.276, 5.015], [2.344, 3.02, 6.29], [0.445, 10.202, 6.006], [6.148, 0.012, 9.614], [8.938, 9.947, 10.534], [3.4, 8.011, 4.625], [0.456, 5.102, 5.901], [3.049, 8.995, 9.037], [6.814, 7.002, 1.255], [1.666, 6.727, 9.753], [8.137, 0.381, 7.696], [0.454, 1.211, 7.409], [10.716, 9.981, 3.273], [5.928, 8.552, 3.854], [1.439, 6.934, 3.042], [1.864, 2.688, 10.874], [2.679, 0.775, 8.891], [2.722, 4.97, 4.069], [10.221, 0.751, 9.417], [6.411, 2.624, 2.174], [6.678, 5.321, 9.955], [4.099, 9.852, 2.281], [3.192, 4.875, 0.369], [4.989, 2.401, 7.994], [1.065, 0.206, 11.152], [9.646, 3.292, 6.286], [9.035, 7.058, 11.176], [0.468, 2.224, 4.666], [0.552, 3.548, 8.778], [8.953, 0.967, 2.9], [8.98, 7.889, 3.107], [1.681, 7.862, 6.877], [1.592, 3.565, 2.241], [3.329, 7.524, 1.147], [4.493, 3.183, 5.053], [5.826, 0.066, 3.795], [0.221, 8.803, 0.937], [3.284, 5.853, 6.405], [5.824, 4.826, 6.897], [8.319, 5.045, 7.849], [4.982, 7.396, 7.79], [8.135, 4.459, 0.95]], "Zr": [[2.332, 1.525, 1.158], [2.87, 5.791, 2.125], [1.781, 6.6, 5.126], [8.401, 2.486, 1.583], [0.543, 0.065, 4.337], [2.492, 2.992, 4.173], [10.908, 8.414, 6.769], [6.676, 6.351, 8.23], [3.036, 7.075, 8.208], [8.321, 6.109, 2.308], [8.2, 0.629, 9.784], [4.224, 9.879, 4.353], [10.152, 11.194, 7.349], [7.578, 8.522, 11.181], [9.381, 2.207, 4.558], [11.079, 4.106, 1.656], [5.675, 2.052, 3.919], [11.008, 7.94, 2.76], [5.148, 8.037, 1.938], [4.56, 1.257, 9.622], [1.819, 4.715, 10.174], [0.833, 1.47, 9.509], [0.373, 3.271, 6.732], [3.984, 3.962, 7.082]]}}, "run_times": ["melt and quench on the learned potential PET-MAD-S 1.6 (with VASP's single points, to correct its pressure), 6 runs (99 to 102 atoms): 5,118 to 9,696 s each on 4 vCPUs (AMD EPYC).", "r²SCAN+rVV10 relaxation in VASP, 6 runs (99 to 102 atoms): 401 to 1,332 s each on 16 vCPUs (AMD EPYC, Intel Xeon).", "r²SCAN response to a field in VASP, 4 runs (99 to 102 atoms): 1,624 to 4,077 s each on 16 vCPUs (AMD EPYC, Intel Xeon).", "r²SCAN+rVV10 force constants in VASP, 4 runs (99 to 102 atoms): 831 to 1,264 s each on 16 vCPUs (AMD EPYC).", "r²SCAN+rVV10 elastic constants in VASP, 6 runs (99 to 102 atoms): 1,234 to 2,206 s each on 16 vCPUs (AMD EPYC, Intel Xeon).", "HSE06 levels in VASP, 4 runs (99 to 102 atoms): 348 to 581 s each on 16 vCPUs (AMD EPYC).", "r²SCAN optical spectrum in VASP, 4 runs (99 to 102 atoms): 794 to 1,352 s each on 16 vCPUs (AMD EPYC, Intel Xeon)."]}